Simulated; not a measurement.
{"formula": "Cs2RbPuO5", "space_group": "Immm", "property": "electric field gradients and quadrupole couplings", "method": {"name": "r²SCAN+U (U = 1 eV on Pu)", "program": "dft", "known_error": "In our tests on 74 crystals, none a known magnet or with a U, 83 quadrupole couplings lay typically 10% from the measured ones, but small ones can be far off, and in four salts with nearly degenerate d orbitals Fe's Mössbauer splittings were mostly 1.6 to 3 times too large."}, "notes": ["The gradients are for atoms at rest. Vzz is the tensor's principal value of largest size. A coupling is the size of eQVzz/h, for the isotope's tabulated quadrupole moment Q (Stone, IAEA, INDC(NDS)-0833, 2021). A site's number counts its element's sites in the structure's order.", "Spin–orbit coupling is left out, which can move the gradients at and beside Pu. In our tests it moved some heavy elements' by next to nothing, and Bi's in Bi₂Se₃ by over half.", "The gradients are those of the magnetic state, whose order, uneven filling of the orbitals or slight distortion can give a site a gradient or an asymmetry that the structure's symmetry forbids. Where it makes a site's atoms differ, the largest is given. An NQR line leaves out the hyperfine field of that order, which would split it.", "The remaining notes are on the crystal's structure and ground state.", "With spin–orbit coupling a gap in r²SCAN+U is usually too narrow, so it needn't be nearer the real one than the gap without.", "r²SCAN+U can choose the wrong magnetic order, or give one to a crystal that really has none."], "caution": "The crystal's structure or ground state is in some doubt; see the notes after the results.", "structure": {"cell": {"a": 4.349, "b": 6.459, "c": 13.645}, "sites": [["Cs", "4i", 0, 0, 0.2751], ["Rb", "2b", 0, 0.5, 0.5], ["Pu", "2d", 0.5, 0, 0.5], ["O", "2c", 0.5, 0.5, 0], ["O", "8l", 0, 0.2894, 0.1007]], "relaxed_in": "r²SCAN+U (U = 1 eV on Pu)", "starting_structure": "a calculated one from the Alexandria database"}, "values": {"sites": {"Cs": {"Vzz_1e21_V_per_m2": -15.4, "asymmetry": 0.01, "isotope": "133Cs", "quadrupole_coupling_size_MHz": 1.27, "highest_NQR_line_MHz": 0.273}, "Rb": {"Vzz_1e21_V_per_m2": 7.93, "asymmetry": 0.24, "Vzz_axis": "along c", "isotope": "87Rb", "quadrupole_coupling_size_MHz": 25.6, "highest_NQR_line_MHz": 12.9}, "Pu": {"Vzz_1e21_V_per_m2": null}, "O1": {"Vzz_1e21_V_per_m2": 5.64, "asymmetry": 0.1, "isotope": "17O", "quadrupole_coupling_size_MHz": 3.49, "highest_NQR_line_MHz": 1.05}, "O2": {"Vzz_1e21_V_per_m2": 5.61, "asymmetry": 0.43, "isotope": "17O", "quadrupole_coupling_size_MHz": 3.47, "highest_NQR_line_MHz": 1.01}}}, "ground_state": {"method": "r²SCAN+U", "program": "dft", "energy_above_hull_meV_per_atom": 0, "magnetic_order": "antiferromagnetic"}, "notes_on_the_results": {"notes": ["In 10²¹ V/m², Vzz comes out as −47.7 (asymmetry 0.09) at Pu. That isn't given as a value, since the f shell may be partly filled, and this calculation can't be relied on for which of its orbitals are filled.", "The remaining notes are on the crystal's structure and ground state.", "The ground state's moments on plutonium are the spins alone, without the orbital moments that spin–orbit coupling brings. The real moments on plutonium, and their order, may be quite different, or they may vanish.", "The electrons with a U may settle in several states, and this is the lowest that a search found in this cell."]}, "run_times": {"this_property": ["r²SCAN+U single point with electric field gradients (18 atoms, 120 k-points, spin-polarised): 33 s on 16 vCPUs (Intel Xeon)."]}}